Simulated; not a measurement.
{"formula": "Ti3O", "space_group": "P-31c", "property": "plasma frequency and Fermi velocity", "method": {"name": "r²SCAN", "program": "The DFT code and BoltzTraP2 26.3.1", "known_error": "In our tests on 28 metals, its plasma frequencies missed the measured ones by 13% in the median and were mostly too high, most of all in the magnets Fe and FeSn, at 1.7 and 2.6 times the measured."}, "notes": ["BoltzTraP2 interpolated the bands from 832 irreducible k-points. The sums over the Fermi surface are at 300 K, without spin–orbit coupling. The plasma frequency is Drude's, unscreened. All electrons are taken to have one mean free path λ, which isn't calculated. Correlations that make electrons heavier are left out.", "The remaining notes are on the crystal's structure and ground state.", "A real form can lie above another if it is made at high pressure or temperature. DFT can also misrank two forms, as r²SCAN puts rutile above anatase, and hcp Co above bcc."], "caution": "The crystal's structure or ground state is in some doubt; see the notes after the results.", "structure": {"cell": {"a": 5.133, "c": 9.468}, "sites": [["Ti", "12i", -0.0067, 0.3272, 0.6174], ["O", "2a", 0, 0, 0.25], ["O", "2c", "1/3", "2/3", 0.25]], "relaxed_in": "r²SCAN", "starting_structure": "a measured one from the Crystallography Open Database"}, "values": {"plasma_frequency_eV": 1.51, "rms_fermi_velocity_1e5_m_per_s": 1.43, "resistivity_times_mean_free_path_1e-16_ohm_m2": 36.1, "lowest_plasma_frequency_eV": 1.18, "highest_plasma_frequency_eV": 2.01, "resistivity_times_mean_free_path_along_best_axis_1e-16_ohm_m2": 22.8, "resistivity_times_mean_free_path_along_worst_axis_1e-16_ohm_m2": 50.8}, "ground_state": {"method": "r²SCAN", "program": "dft", "energy_above_hull_meV_per_atom": 6, "magnetic_order": "none"}, "notes_on_the_results": {"notes": ["The plasma frequency is 1.18 eV in the ab plane and 2.01 along c, with a root mean square of 1.51.", "The resistivity times λ is 50.8 × 10⁻¹⁶ Ω m² in the ab plane and 22.8 along c, with a harmonic mean of 36.1.", "The remaining notes are on the crystal's structure and ground state.", "The crystal lies 6 meV per atom above another structure of this formula, one from our own calculations in space group Cmmm."]}, "run_times": {"this_property": ["r²SCAN single point with band energies, 7 runs (16 atoms, 320 k-points): from 11 s (bands at 50 k-points) to 56 s (bands at 320 k-points) on 16 vCPUs, summing to 2.8 min.", "BoltzTraP2, band interpolation and Boltzmann transport, 4 runs (16 atoms): from 2 s (7 bands, 126 irreducible k-points) to 6 s (7 bands, 832 irreducible k-points) on 4 vCPUs (AMD EPYC), summing to 15 s.", "Together these used 46 vCPU-minutes."]}}